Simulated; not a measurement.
{"series": "exchange with a surface group, as the face changes (reaction: Mg(C₅H₅)₂(g) + H* → MgC₅H₅* + C₅H₆(g); crystal: AlN; cover of the other sites: H)", "what_changes": "the face", "about": "These values are gathered from the members' own records, and the series may have further members that aren't given here. A pair of members is compared in the methods that have both. The methods disagree on it if two put it in opposite orders, each by more than any stated margin, and it's otherwise too close to tell if one is within that margin. Signs are counted likewise. A percentage is null where the mean size is within the margin. Agreement between methods doesn't show that they're right.", "quantities": [{"quantity": "the barrier from the lowest earlier minimum on the surface to the saddle, in eV", "methods_and_checks": ["Plane-wave PAW DFT on slabs in the DFT code, with no zero-point terms. A learned potential proposed the structures, r²SCAN+rVV10 converged them, and any other method is a single point on those. This sort of step hasn't been checked against measurements. Where 17 of our saddles' energies from the gas were set against experiments, mostly for small molecules on silicon and metals, r²SCAN+rVV10 was off by 0.38 eV on average (70% of their mean size), and too low in 16. On the same structures the error was 0.30 eV (55%) in rev-vdW-DF2, 0.28 eV (51%) in RPBE. RPBE has no dispersion term, so can put a state that dispersion binds, as it does a large adsorbed molecule, far too high. The methods' agreement is therefore also counted without it."], "members": [{"member": "(000-1), at a surface N atom, with one top atom in four uncovered", "note": "Its own record lists a doubt.", "r²SCAN+rVV10": 1.42, "HSE06-D3(BJ)": 1.43, "rev-vdW-DF2": 1.26, "RPBE": 1.44, "ωB97M-V": 1.59}, {"member": "(0001), at a surface Al atom, with one top atom in four uncovered", "note": "Its own record lists a doubt. Its barrier is out of a deeper well, in which a bond has already changed.", "r²SCAN+rVV10": 2.24, "HSE06-D3(BJ)": 2.15, "rev-vdW-DF2": 2.01, "RPBE": 1.93}, {"member": "(0001)-2×2 with N adatoms, at a surface N adatom", "note": "Its own record lists a doubt. Its path starts with one bond already parted, for which no saddle was located. Its path starts with a bond already parted, so its barrier may be only a later part's.", "r²SCAN+rVV10": 1.23, "HSE06-D3(BJ)": 1.33, "rev-vdW-DF2": 1.1, "RPBE": 0.98, "ωB97M-V": 1.43}], "agreement": {"margin": 0.03, "all methods but RPBE": {"on_each_member's_sign": {"agree": 3, "disagree": 0}, "on_each_pair's_order": {"agree": 3, "disagree": 0}}, "all methods": {"on_each_member's_sign": {"agree": 3, "disagree": 0}, "on_each_pair's_order": {"agree": 3, "disagree": 0}}, "HSE06-D3(BJ) against r²SCAN+rVV10": {"on_each_member's_sign": {"agree": 3, "disagree": 0}, "on_each_pair's_order": {"agree": 3, "disagree": 0}, "mean_difference": 0.00667, "mean_absolute_difference_as_percent_of_the_mean_size": 4.1, "mean_absolute_difference_in_changes_between_members_as_percent_of_their_mean_size": 18.8}, "rev-vdW-DF2 against r²SCAN+rVV10": {"on_each_member's_sign": {"agree": 3, "disagree": 0}, "on_each_pair's_order": {"agree": 3, "disagree": 0}, "mean_difference": -0.173, "mean_absolute_difference_as_percent_of_the_mean_size": 10.6, "mean_absolute_difference_in_changes_between_members_as_percent_of_their_mean_size": 9.9}, "ωB97M-V against r²SCAN+rVV10": {"on_each_member's_sign": {"agree": 2, "disagree": 0}, "on_each_pair's_order": {"agree": 1, "disagree": 0}, "mean_difference": 0.185, "mean_absolute_difference_as_percent_of_the_mean_size": 14.0, "mean_absolute_difference_in_changes_between_members_as_percent_of_their_mean_size": 15.8}, "RPBE against r²SCAN+rVV10": {"on_each_member's_sign": {"agree": 3, "disagree": 0}, "on_each_pair's_order": {"agree": 3, "disagree": 0}, "mean_difference": -0.18, "mean_absolute_difference_as_percent_of_the_mean_size": 11.9, "mean_absolute_difference_in_changes_between_members_as_percent_of_their_mean_size": 32.7}}}, {"quantity": "the largest rise on the whole way from the reactants to the products, any desorption included, in eV", "methods_and_checks": ["Plane-wave PAW DFT on slabs in the DFT code, with no zero-point terms. A learned potential proposed the structures, r²SCAN+rVV10 converged them, and any other method is a single point on those. This sort of step hasn't been checked against measurements. Where 17 of our saddles' energies from the gas were set against experiments, mostly for small molecules on silicon and metals, r²SCAN+rVV10 was off by 0.38 eV on average (70% of their mean size), and too low in 16. On the same structures the error was 0.30 eV (55%) in rev-vdW-DF2, 0.28 eV (51%) in RPBE. RPBE has no dispersion term, so can put a state that dispersion binds, as it does a large adsorbed molecule, far too high. The methods' agreement is therefore also counted without it."], "members": [{"member": "(000-1), at a surface N atom, with one top atom in four uncovered", "note": "Its own record lists a doubt.", "r²SCAN+rVV10": 1.42, "HSE06-D3(BJ)": 1.43, "rev-vdW-DF2": 1.26, "RPBE": 1.63, "ωB97M-V": 1.59}, {"member": "(0001), at a surface Al atom, with one top atom in four uncovered", "note": "Other bonds changed too, so its value isn't this step's."}, {"member": "(0001)-2×2 with N adatoms, at a surface N adatom", "note": "Its own record lists a doubt. Its path starts with one bond already parted, for which no saddle was located. Its path starts with a bond already parted, so its barrier may be only a later part's.", "r²SCAN+rVV10": 1.33, "HSE06-D3(BJ)": 1.52, "rev-vdW-DF2": 1.1, "RPBE": 1.98, "ωB97M-V": 1.43}], "agreement": {"margin": 0.03, "all methods but RPBE": {"on_each_member's_sign": {"agree": 2, "disagree": 0}, "on_each_pair's_order": {"agree": 0, "disagree": 1}}, "all methods": {"on_each_member's_sign": {"agree": 2, "disagree": 0}, "on_each_pair's_order": {"agree": 0, "disagree": 1}}, "HSE06-D3(BJ) against r²SCAN+rVV10": {"on_each_member's_sign": {"agree": 2, "disagree": 0}, "on_each_pair's_order": {"agree": 0, "disagree": 1}, "mean_difference": 0.1, "mean_absolute_difference_as_percent_of_the_mean_size": 7.3, "mean_absolute_difference_in_changes_between_members_as_percent_of_their_mean_size": 200.0}, "rev-vdW-DF2 against r²SCAN+rVV10": {"on_each_member's_sign": {"agree": 2, "disagree": 0}, "on_each_pair's_order": {"agree": 1, "disagree": 0}, "mean_difference": -0.195, "mean_absolute_difference_as_percent_of_the_mean_size": 14.2, "mean_absolute_difference_in_changes_between_members_as_percent_of_their_mean_size": 77.8}, "ωB97M-V against r²SCAN+rVV10": {"on_each_member's_sign": {"agree": 2, "disagree": 0}, "on_each_pair's_order": {"agree": 1, "disagree": 0}, "mean_difference": 0.135, "mean_absolute_difference_as_percent_of_the_mean_size": 9.8, "mean_absolute_difference_in_changes_between_members_as_percent_of_their_mean_size": 77.8}, "RPBE against r²SCAN+rVV10": {"on_each_member's_sign": {"agree": 2, "disagree": 0}, "on_each_pair's_order": {"agree": 0, "disagree": 1}, "mean_difference": 0.43, "mean_absolute_difference_as_percent_of_the_mean_size": 31.3, "mean_absolute_difference_in_changes_between_members_as_percent_of_their_mean_size": 488.9}}}, {"quantity": "the saddle's energy from the gas, in eV", "methods_and_checks": ["Plane-wave PAW DFT on slabs in the DFT code, with no zero-point terms. A learned potential proposed the structures, r²SCAN+rVV10 converged them, and any other method is a single point on those. This sort of step hasn't been checked against measurements. Where 17 of our saddles' energies from the gas were set against experiments, mostly for small molecules on silicon and metals, r²SCAN+rVV10 was off by 0.38 eV on average (70% of their mean size), and too low in 16. On the same structures the error was 0.30 eV (55%) in rev-vdW-DF2, 0.28 eV (51%) in RPBE. RPBE has no dispersion term, so can put a state that dispersion binds, as it does a large adsorbed molecule, far too high. The methods' agreement is therefore also counted without it."], "members": [{"member": "(000-1), at a surface N atom, with one top atom in four uncovered", "note": "Its own record lists a doubt.", "r²SCAN+rVV10": 0.45, "HSE06-D3(BJ)": 0.11, "rev-vdW-DF2": 0.36, "RPBE": 1.63, "ωB97M-V": 0.5}, {"member": "(0001), at a surface Al atom, with one top atom in four uncovered", "note": "Its own record lists a doubt. Its barrier is out of a deeper well, in which a bond has already changed.", "r²SCAN+rVV10": -0.11, "HSE06-D3(BJ)": -0.65, "rev-vdW-DF2": -0.17, "RPBE": 1.58}, {"member": "(0001)-2×2 with N adatoms, at a surface N adatom", "note": "Its own record lists a doubt. Its path starts with one bond already parted, for which no saddle was located. Its path starts with a bond already parted, so its barrier may be only a later part's.", "r²SCAN+rVV10": 0.52, "HSE06-D3(BJ)": 0.26, "rev-vdW-DF2": 0.52, "RPBE": 1.98, "ωB97M-V": 0.53}], "agreement": {"margin": 0.03, "all methods but RPBE": {"on_each_member's_sign": {"agree": 3, "disagree": 0}, "on_each_pair's_order": {"agree": 2, "disagree": 0, "too_close_to_tell": 1}}, "all methods": {"on_each_member's_sign": {"agree": 2, "disagree": 1}, "on_each_pair's_order": {"agree": 2, "disagree": 0, "too_close_to_tell": 1}}, "HSE06-D3(BJ) against r²SCAN+rVV10": {"on_each_member's_sign": {"agree": 3, "disagree": 0}, "on_each_pair's_order": {"agree": 3, "disagree": 0}, "mean_difference": -0.38, "mean_absolute_difference_as_percent_of_the_mean_size": 105.6, "mean_absolute_difference_in_changes_between_members_as_percent_of_their_mean_size": 44.4}, "rev-vdW-DF2 against r²SCAN+rVV10": {"on_each_member's_sign": {"agree": 3, "disagree": 0}, "on_each_pair's_order": {"agree": 3, "disagree": 0}, "mean_difference": -0.05, "mean_absolute_difference_as_percent_of_the_mean_size": 13.9, "mean_absolute_difference_in_changes_between_members_as_percent_of_their_mean_size": 14.3}, "ωB97M-V against r²SCAN+rVV10": {"on_each_member's_sign": {"agree": 2, "disagree": 0}, "on_each_pair's_order": {"agree": 0, "disagree": 0, "too_close_to_tell": 1}, "mean_difference": 0.03, "mean_absolute_difference_as_percent_of_the_mean_size": 6.2, "mean_absolute_difference_in_changes_between_members_as_percent_of_their_mean_size": 57.1}, "RPBE against r²SCAN+rVV10": {"on_each_member's_sign": {"agree": 2, "disagree": 1}, "on_each_pair's_order": {"agree": 3, "disagree": 0}, "mean_difference": 1.44, "mean_absolute_difference_as_percent_of_the_mean_size": 400.9, "mean_absolute_difference_in_changes_between_members_as_percent_of_their_mean_size": 81.0}}}, {"quantity": "the adsorption energy, in eV", "methods_and_checks": ["Plane-wave PAW DFT on slabs in the DFT code, with no zero-point terms. A learned potential proposed the structures, r²SCAN+rVV10 converged them, and any other method is a single point on those. This sort of step hasn't been checked against measurements. Where 17 of our saddles' energies from the gas were set against experiments, mostly for small molecules on silicon and metals, r²SCAN+rVV10 was off by 0.38 eV on average (70% of their mean size), and too low in 16. On the same structures the error was 0.30 eV (55%) in rev-vdW-DF2, 0.28 eV (51%) in RPBE. RPBE has no dispersion term, so can put a state that dispersion binds, as it does a large adsorbed molecule, far too high. The methods' agreement is therefore also counted without it."], "members": [{"member": "(000-1), at a surface N atom, with one top atom in four uncovered", "note": "Its own record lists a doubt.", "r²SCAN+rVV10": -0.97, "HSE06-D3(BJ)": -1.32, "rev-vdW-DF2": -0.9, "RPBE": 0.52, "ωB97M-V": -1.09}, {"member": "(0001), at a surface Al atom, with one top atom in four uncovered", "note": "Its own record lists a doubt. Its barrier is out of a deeper well, in which a bond has already changed.", "r²SCAN+rVV10": -1.69, "HSE06-D3(BJ)": -1.96, "rev-vdW-DF2": -1.57, "RPBE": -0.19}], "agreement": {"margin": 0.03, "all methods but RPBE": {"on_each_member's_sign": {"agree": 2, "disagree": 0}, "on_each_pair's_order": {"agree": 1, "disagree": 0}}, "all methods": {"on_each_member's_sign": {"agree": 1, "disagree": 1}, "on_each_pair's_order": {"agree": 1, "disagree": 0}}, "HSE06-D3(BJ) against r²SCAN+rVV10": {"on_each_member's_sign": {"agree": 2, "disagree": 0}, "on_each_pair's_order": {"agree": 1, "disagree": 0}, "mean_difference": -0.31, "mean_absolute_difference_as_percent_of_the_mean_size": 23.3, "mean_absolute_difference_in_changes_between_members_as_percent_of_their_mean_size": 11.1}, "rev-vdW-DF2 against r²SCAN+rVV10": {"on_each_member's_sign": {"agree": 2, "disagree": 0}, "on_each_pair's_order": {"agree": 1, "disagree": 0}, "mean_difference": 0.095, "mean_absolute_difference_as_percent_of_the_mean_size": 7.1, "mean_absolute_difference_in_changes_between_members_as_percent_of_their_mean_size": 6.9}, "RPBE against r²SCAN+rVV10": {"on_each_member's_sign": {"agree": 1, "disagree": 1}, "on_each_pair's_order": {"agree": 1, "disagree": 0}, "mean_difference": 1.5, "mean_absolute_difference_as_percent_of_the_mean_size": 112.4, "mean_absolute_difference_in_changes_between_members_as_percent_of_their_mean_size": 1.4}}}, {"quantity": "the reaction energy, in eV", "methods_and_checks": ["Plane-wave PAW DFT on slabs in the DFT code, with no zero-point terms. A learned potential proposed the structures, r²SCAN+rVV10 converged them, and any other method is a single point on those. This sort of step hasn't been checked against measurements. Where 17 of our saddles' energies from the gas were set against experiments, mostly for small molecules on silicon and metals, r²SCAN+rVV10 was off by 0.38 eV on average (70% of their mean size), and too low in 16. On the same structures the error was 0.30 eV (55%) in rev-vdW-DF2, 0.28 eV (51%) in RPBE. RPBE has no dispersion term, so can put a state that dispersion binds, as it does a large adsorbed molecule, far too high. The methods' agreement is therefore also counted without it."], "members": [{"member": "(000-1), at a surface N atom, with one top atom in four uncovered", "note": "Its own record lists a doubt.", "r²SCAN+rVV10": 0.02, "HSE06-D3(BJ)": -0.28, "rev-vdW-DF2": -0.07, "RPBE": 0.28, "ωB97M-V": -0.11}, {"member": "(0001), at a surface Al atom, with one top atom in four uncovered", "note": "Other bonds changed too, so its value isn't this step's."}, {"member": "(0001)-2×2 with N adatoms, at a surface N adatom", "note": "Its own record lists a doubt. Its path starts with a bond already parted, so its barrier may be only a later part's.", "r²SCAN+rVV10": 0.62, "HSE06-D3(BJ)": 0.46, "rev-vdW-DF2": 0.48, "RPBE": 0.6, "ωB97M-V": 0.51}], "agreement": {"margin": 0.03, "all methods but RPBE": {"on_each_member's_sign": {"agree": 1, "disagree": 0, "too_close_to_tell": 1}, "on_each_pair's_order": {"agree": 1, "disagree": 0}}, "all methods": {"on_each_member's_sign": {"agree": 1, "disagree": 1}, "on_each_pair's_order": {"agree": 1, "disagree": 0}}, "HSE06-D3(BJ) against r²SCAN+rVV10": {"on_each_member's_sign": {"agree": 1, "disagree": 0, "too_close_to_tell": 1}, "on_each_pair's_order": {"agree": 1, "disagree": 0}, "mean_difference": -0.23, "mean_absolute_difference_as_percent_of_the_mean_size": 71.9, "mean_absolute_difference_in_changes_between_members_as_percent_of_their_mean_size": 23.3}, "rev-vdW-DF2 against r²SCAN+rVV10": {"on_each_member's_sign": {"agree": 1, "disagree": 0, "too_close_to_tell": 1}, "on_each_pair's_order": {"agree": 1, "disagree": 0}, "mean_difference": -0.115, "mean_absolute_difference_as_percent_of_the_mean_size": 35.9, "mean_absolute_difference_in_changes_between_members_as_percent_of_their_mean_size": 8.3}, "ωB97M-V against r²SCAN+rVV10": {"on_each_member's_sign": {"agree": 1, "disagree": 0, "too_close_to_tell": 1}, "on_each_pair's_order": {"agree": 1, "disagree": 0}, "mean_difference": -0.12, "mean_absolute_difference_as_percent_of_the_mean_size": 37.5, "mean_absolute_difference_in_changes_between_members_as_percent_of_their_mean_size": 3.3}, "RPBE against r²SCAN+rVV10": {"on_each_member's_sign": {"agree": 1, "disagree": 0, "too_close_to_tell": 1}, "on_each_pair's_order": {"agree": 1, "disagree": 0}, "mean_difference": 0.12, "mean_absolute_difference_as_percent_of_the_mean_size": 43.8, "mean_absolute_difference_in_changes_between_members_as_percent_of_their_mean_size": 46.7}}}]}